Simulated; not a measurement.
{"property": "energy of a planar fault", "host": "GaN", "host_structure": "zinc-blende", "fault": "coherent twin boundary on (1 1 1)", "series": ["The coherent twin boundary on (1 1 1) in zinc-blende crystals", "Planar faults in zinc-blende GaN"], "definition": "The energy is the excess over the perfect crystal, for each unit of the fault's area. The twin is a rotated one, which keeps the crystal's polarity. A negative energy means that the faulted crystal lies below the perfect one.", "method": "r²SCAN, with plane waves and PAW, in a periodic cell of 52 atoms with no vacuum, and two boundaries in its 68 Å. The stacking defines the structure, so none was searched for. The atoms and the cell relaxed along the normal, keeping the threefold symmetry. The plane waves faded out smoothly about a cutoff of 510 eV, with Gaussian smearing of 0.01 eV, and energies are taken to zero width. It was relaxed on 9×9×1 k-points, and its energy is on 14×14×1. The DFT code's search for lower electronic states ran on each final structure, and included magnetic ones. HSE06, PBEsol and LDA repeated it as single points on r²SCAN's structures, at 480, 480 and 480 eV. The structures were scaled by 1.000 for PBEsol and 0.991 for LDA, which brings the pure host to that functional's own volume. HSE06 took the coarser mesh, and its energies add r²SCAN's change from that to the finer one. TASK gave band edges alone. There is no spin–orbit coupling, and no vibration or temperature. Neighbours are listed out to 2.38 Å, or to 1.22 times the nearest one's distance if that is more.", "known_errors": "Against measured intrinsic, I2 and single Shockley faults in 20 semiconductors, the median error was 10% (6 mJ/m²) in r²SCAN, 11% in HSE06, 18% in PBEsol and 29% in LDA. r²SCAN missed by a factor of 1.7 to 4.6 in ZnO, where it was low, and in GaN, InN, BeO, ZnS and ZnSe, where it was high. Other stackings' energies weren't checked. Cells half as long again moved 14 faults' energies by 1.2 mJ/m² (0.5%) on average, and at most by 9 (2.5%).", "fault_energy_mJ_per_m2": {"r2SCAN": -27.3, "HSE06": -35.9, "PBEsol": -23.9, "LDA": -23.2}, "agreement": "The methods agree on the sign. They span 12.7, or 46% of their mean size.", "beyond_DFT": {"about": "The random-phase approximation on r²SCAN's orbitals, in the DFT code, for unrelaxed and evenly spaced layers in a cell of 20 atoms, on 11×11×2 k-points, at 570 eV with screening to 300. The estimate adds its difference from r²SCAN there to r²SCAN's relaxed energy. On 19 measured faults such estimates had a median error of 16% (4 mJ/m²), against about 10% for r²SCAN.", "in_that_cell_mJ_per_m2": {"r2SCAN": -27.3, "RPA": -33.5}, "RPA_estimate_mJ_per_m2": -33.6}, "band_edges": {"about": "These are one-electron levels of the repeated cell, with no exciton. Each shift is from the perfect crystal's edge, aligned by the atoms' potentials midway between faults, and a narrowing over the gap means that the bands overlap. r²SCAN looked for the edges at the crystal's valleys and along lines of the plane's zone, and the other functionals took its best k-points, which are in the cell's first two reciprocal vectors. A share is a level's within 4 Å of a fault's middle, where 23% of the atoms lie. A level that the fault binds weakly or repels depends on the faults' spacing, and on the field that their steps of potential leave between them. A shift away from the gap comes from the repetition, and a lone fault has none. Against 12 measured falls of an exciton's energy at stacking faults, HSE06's narrowing had a median error of 23% (0.03 eV). It was within 15% for six of seven faults in 4H-SiC and 78% too large for the (4,1) fault, and 31 to 52% too small in GaN, ZnO and GaAs. Other boundaries' levels weren't checked. Cells half as long again moved five narrowings by 0.02 eV (14%) on average, and more than doubled 3C-SiC's, which is polar.", "HSE06": {"perfect_gap_eV": 3.017, "narrowing_eV": -0.006, "last_filled_level": {"shift_eV": 0.007, "share_near_a_fault": 0.29, "k_in_the_plane": [0.0, 0.0]}, "first_empty_level": {"shift_eV": 0.013, "share_near_a_fault": 0.2, "k_in_the_plane": [0.0, 0.0]}}, "r2SCAN": {"perfect_gap_eV": 2.183, "narrowing_eV": -0.006, "last_filled_level": {"shift_eV": 0.006, "share_near_a_fault": 0.28, "k_in_the_plane": [0.0, 0.0]}, "first_empty_level": {"shift_eV": 0.013, "share_near_a_fault": 0.21, "k_in_the_plane": [0.0, 0.0]}}, "TASK": {"perfect_gap_eV": 2.884, "narrowing_eV": -0.006, "last_filled_level": {"shift_eV": 0.008, "share_near_a_fault": 0.29, "k_in_the_plane": [0.0, 0.0]}, "first_empty_level": {"shift_eV": 0.014, "share_near_a_fault": 0.2, "k_in_the_plane": [0.0, 0.0]}}, "agreement_on_the_narrowing": "Every method is within 0.01 of zero."}, "rise_in_an_electron's_potential_energy_across_the_fault_towards_the_cation_face_eV": {"r2SCAN": 0.088, "HSE06": 0.095, "PBEsol": 0.081, "LDA": 0.079}, "at_the_fault_r2SCAN": {"energy_for_each_cell_of_the_plane_meV": -15.0, "area_of_that_cell_ang2": 8.76, "on_the_coarser_mesh_mJ_per_m2": -27.4, "expansion_along_the_normal_ang": -0.005, "before_relaxing_mJ_per_m2": -27.1, "layers_by_cubic_or_hexagonal_stacking": "cccccchcccccccccccchcccccc", "nearest_inequivalent_atoms": [{"element": "N", "height_ang": -4.22, "stacking": "cubic", "neighbours_ang": "4 Ga at 1.948", "bader_charge_e": -1.66}, {"element": "Ga", "height_ang": -3.57, "stacking": "cubic", "neighbours_ang": "4 N at 1.948", "bader_charge_e": 1.66}, {"element": "N", "height_ang": -1.62, "stacking": "cubic", "neighbours_ang": "4 Ga at 1.948", "bader_charge_e": -1.66}, {"element": "Ga", "height_ang": -0.97, "stacking": "hexagonal", "neighbours_ang": "4 N at 1.948", "bader_charge_e": 1.66}, {"element": "N", "height_ang": 0.97, "stacking": "hexagonal", "neighbours_ang": "4 Ga at 1.947", "bader_charge_e": -1.66}, {"element": "Ga", "height_ang": 1.62, "stacking": "cubic", "neighbours_ang": "4 N at 1.947", "bader_charge_e": 1.66}, {"element": "N", "height_ang": 3.57, "stacking": "cubic", "neighbours_ang": "4 Ga at 1.948", "bader_charge_e": -1.66}, {"element": "Ga", "height_ang": 4.22, "stacking": "cubic", "neighbours_ang": "4 N at 1.948", "bader_charge_e": 1.66}]}, "perfect_crystal_r2SCAN": {"space_group": "F-43m (216)", "unstrained_cell_to_which_the_indices_refer": {"a_ang": 4.499, "b_ang": 4.499, "c_ang": 4.499, "alpha": 90.0, "beta": 90.0, "gamma": 90.0}, "bulk_modulus_at_fixed_shape_and_sites_GPa": 196, "unstrained_gap_eV": 2.18, "atoms": [{"element": "N", "neighbours_ang": "4 Ga at 1.948", "bader_charge_e": -1.66}, {"element": "Ga", "neighbours_ang": "4 N at 1.948", "bader_charge_e": 1.66}]}, "structure_r2SCAN": {"space_group": "P6_3mc (186)", "cell_ang": [[3.181, 0.0, 0.0], [1.59, 2.755, 0.0], [0.0, 0.0, 67.519]], "atoms_ang": ["Ga 0.000 0.000 0.005", "N 0.000 0.000 1.953", "Ga 3.181 1.837 2.602", "N 3.181 1.837 4.550", "Ga 1.590 0.918 5.199", "N 1.590 0.918 7.147", "Ga 0.000 0.000 7.796", "N 0.000 0.000 9.744", "Ga 3.181 1.837 10.393", "N 3.181 1.837 12.342", "Ga 1.590 0.918 12.990", "N 1.590 0.918 14.938", "Ga 0.000 0.000 15.588", "N 0.000 0.000 17.535", "Ga 1.590 0.918 18.181", "N 1.590 0.918 20.130", "Ga 3.181 1.837 20.778", "N 3.181 1.837 22.727", "Ga 0.000 0.000 23.376", "N 0.000 0.000 25.324", "Ga 1.590 0.918 25.973", "N 1.590 0.918 27.921", "Ga 3.181 1.837 28.570", "N 3.181 1.837 30.518", "Ga 0.000 0.000 31.167", "N 0.000 0.000 33.115", "Ga 1.590 0.918 33.764", "N 1.590 0.918 35.713", "Ga 3.181 1.837 36.361", "N 3.181 1.837 38.310", "Ga 0.000 0.000 38.958", "N 0.000 0.000 40.907", "Ga 1.590 0.918 41.556", "N 1.590 0.918 43.504", "Ga 3.181 1.837 44.153", "N 3.181 1.837 46.101", "Ga 0.000 0.000 46.750", "N 0.000 0.000 48.698", "Ga 1.590 0.918 49.348", "N 1.590 0.918 51.295", "Ga 0.000 0.000 51.941", "N 0.000 0.000 53.889", "Ga 3.181 1.837 54.538", "N 3.181 1.837 56.487", "Ga 1.590 0.918 57.135", "N 1.590 0.918 59.084", "Ga 0.000 0.000 59.732", "N 0.000 0.000 61.681", "Ga 3.181 1.837 62.330", "N 3.181 1.837 64.278", "Ga 1.590 0.918 64.927", "N 1.590 0.918 66.875"]}, "run_times": ["r²SCAN relaxation of the perfect crystal, in the DFT code (2 atoms): 8 s on 8 vCPUs (AMD EPYC).", "r²SCAN relaxation of a fault, with single points of it and of the perfect crystal, in the DFT code (52 atoms): 476 s on 16 vCPUs (Intel Xeon).", "HSE06 single points on r²SCAN's structures, in the DFT code (52 atoms): 2,330 s on 16 vCPUs (Intel Xeon).", "PBEsol search for the perfect crystal's volume, in the DFT code (2 atoms): 4 s on 8 vCPUs (AMD EPYC).", "PBEsol single points on r²SCAN's structures, in the DFT code (52 atoms): 330 s on 16 vCPUs (Intel Xeon).", "LDA search for the perfect crystal's volume, in the DFT code (2 atoms): 5 s on 8 vCPUs (AMD EPYC).", "LDA single points on r²SCAN's structures, in the DFT code (52 atoms): 194 s on 16 vCPUs (Intel Xeon).", "TASK single points on r²SCAN's structures, in the DFT code (52 atoms): 236 s on 16 vCPUs (AMD EPYC).", "r²SCAN single points with the RPA's energy, on short unrelaxed cells, in the DFT code (20 atoms): 2,137 s on 32 vCPUs (AMD EPYC 9755)."]}